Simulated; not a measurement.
{"formula": "PtCu4Au", "space_group": "Immm", "property": "Mössbauer parameters", "of": {"nucleus": "197Au"}, "method": {"name": "r²SCAN", "program": "dft", "known_error": "Those of linear gold(I) were 11 to 38% too small, and those of square-planar gold(III) up to 1.9 mm/s off, most of all where the measured one is near zero."}, "notes": ["Spin–orbit coupling is left out, which can move the gradients at and beside Pt and Au. In our tests it moved some heavy elements' by next to nothing, and Bi's in Bi₂Se₃ by over half."], "values": {"sites": {"Au": {"isomer_shift_mm_per_s": null, "quadrupole_splitting_mm_per_s": -2.94, "Vzz_1e21_V_per_m2": -27.7, "asymmetry": 0.07, "Vzz_axis": "along b (towards a neighbouring Pt)"}}}, "structure": {"cell": {"a": 4.14, "b": 5.371, "c": 7.169}, "sites": [["Pt", "2a", 0, 0, 0], ["Cu", "8l", 0, 0.2576, 0.3334], ["Au", "2d", 0.5, 0, 0.5]], "relaxed_in": "r²SCAN", "starting_structure": "a calculated one from the Alexandria database"}, "ground_state": {"method": "r²SCAN", "program": "dft", "energy_above_hull_meV_per_atom": 75, "magnetic_order": "none"}, "notes_on_the_results": {"notes": ["The parameters are for atoms at rest. Velocities are for the γ ray of 77.3 keV. The splitting has the sign of eQVzz, for the ground level's tabulated quadrupole moment Q of +547 mb (Stone, IAEA, INDC(NDS)-0833, 2021).", "At Au the isomer shift comes out as +1.90 mm/s.", "By Löwdin's projections in the DFT code, Au's d orbitals hold 9.72 electrons, and dxy + dx²−y² − (dxz + dyz)/2 − dz² is +0.05, with z along the axis of Vzz. These counts move charge from anions to cations, so they compare only between sites with like neighbours, and to about 0.03 electron. A positive imbalance makes Vzz more positive, but uneven p orbitals, which aren't counted, often outweigh it.", "The isomer shift is against a source in Pt, from the density at the nucleus by a straight line that is fitted to the measured shifts of 12 sites. It misses those by nearly a fifth of their range, so the shift isn't given as a value."]}, "run_times": {"this_property": ["r²SCAN single point with electric field gradients (6 atoms, 4,800 k-points): 50 s on 4 vCPUs (Intel Xeon).", "r²SCAN single point with electric field gradients on a coarser k-mesh as a check (6 atoms, 2,592 k-points): 46 s on 4 vCPUs (Intel Xeon).", "r²SCAN single point (6 atoms, 1,152 k-points): 39 s on 4 vCPUs (Intel Xeon).", "Together these used 9.0 vCPU-minutes."]}}